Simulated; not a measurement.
{"formula": "AgBiSe2", "space_group": "Fdd2", "property": "spin–orbit splittings at the band edges", "method": {"name": "r²SCAN with spin–orbit coupling", "program": "dft", "known_error": "In our tests on 11 semiconductors with no atom heavier than tellurium, r²SCAN's split-off energies were typically 5% under the measured ones (in Carrier and Wei, arXiv:cond-mat/0403409), while its gaps are usually too narrow, and its spin splittings have had only one test against measurement (Sakano et al., arXiv:1205.3005)."}, "notes": ["The bands, and so the gap, were made self-consistent with spin–orbit coupling, with no atom moved.", "The remaining notes are on the crystal's structure and ground state.", "r²SCAN+rVV10 puts Cu's and Ag's filled d levels too high, so such a compound's gap is typically 0.6 to 1.1 eV too narrow, and can close.", "With spin–orbit coupling a gap in r²SCAN+rVV10 is usually too narrow, so it needn't be nearer the real one than the gap without."], "structure": {"cell": {"a": 8.248, "b": 11.62, "c": 8.3}, "sites": [["Ag", "8a", 0, 0, 0], ["Bi", "8a", 0, 0, 0.4792], ["Se", "16b", 0.0106, 0.2467, 0.961]], "relaxed_in": "r²SCAN+rVV10", "starting_structure": "a calculated one from the Alexandria database"}, "values": {"r²SCAN_gap_without_the_coupling_eV": 0.52, "r²SCAN_gap_with_the_coupling_eV": 0.0}, "measured": ["Measured on AgBiSe2 (P-3m1): band gap 0.6 eV (at an unstated temperature)."], "ground_state": {"method": "r²SCAN+rVV10", "program": "dft", "energy_above_hull_meV_per_atom": 42, "magnetic_order": "none"}, "notes_on_the_results": {"notes": ["With the coupling any gap is under 0.05 eV in this functional, so there are no band edges to tell of.", "HSE06 with the coupling keeps a gap, of 0.18 eV.", "The remaining notes are on the crystal's structure and ground state.", "The crystal's relaxation began in space group Cc with 8 atoms in the primitive cell, and ended within 0.03 Å of the higher symmetry of space group Fdd2.", "The crystal lies 42 meV per atom above another structure of this formula, one from the Materials Project in space group R-3m."]}, "run_times": {"this_property": ["r²SCAN single point, 2 runs (8 atoms): 12 s (48 k-points) and 35 s (200 k-points) on 4 vCPUs (Intel Xeon).", "r²SCAN single point with band energies (8 atoms, 128 k-points, bands at 181 k-points): 34 s on 16 vCPUs (Intel Xeon).", "r²SCAN single point with band energies, 5 runs (8 atoms, 128 k-points): from 22 s (bands at 15 k-points) to 49 s (bands at 91 k-points) on 4 vCPUs (Intel Xeon), summing to 2.7 min.", "r²SCAN+SOC single point with band energies (8 atoms, 75 k-points, with a search for the band edges over many further k-points): 2.5 min on 16 vCPUs (Intel Xeon).", "Together these used 64 vCPU-minutes."]}}